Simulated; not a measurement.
{"reaction": "[Ce(C₆H₆O₇)(H₂O)₆]⁺ ⇌ [Ce(C₆H₅O₇)(H₂O)₆] + H⁺", "what": "Loss of a proton from Ce(III) with 1 × citrate, at a net charge of +1", "ligand": {"name": "citrate", "as_a_neutral_molecule": "C₆H₈O₇", "SMILES_without_its_movable_protons,_and_with_its_donors_numbered": "[O-:1]C(CC([O-:4])=[O:5])(CC([O-:6])=[O:7])C([O-:2])=[O:3]"}, "about": "An equilibrium in water at 25 °C and infinite dilution, of the sort that decides what wet etches, cleans and polishes dissolve and keep in solution. A complex here has one central atom, and is given in its lowest form found, with whatever number of bound waters that has. Ions and ligands are crossed to fill series, so many of these species would really precipitate, polymerise or react further, or form too slowly to be seen, and none of that is considered.", "series": ["Loss of a proton from M(III) with 1 × citrate, at a net charge of +1", "Loss of a proton from Ce(III) with 1 × L, at a net charge of +1", "Loss of a proton from Ce(III) with n × citrate, at a net charge of +4 − 3n", "Loss of a proton from Ce(III) with 1 × citrate, at a net charge of q"], "method": {"solvent": "There are two models of the water, both inside a continuum. The fuller one gives each solute 12 explicit outer waters, beyond any that are bound to its centre. The other has no outer waters. The continuum has no hydrogen bonds, and hydrates small or highly charged ions too weakly, so without outer waters a reaction that neutralises charge is often too favourable by many powers of ten.", "structures": "The learned potential OrbMol-v2, with a cheap continuum and corrections from DFT, searched the number of bound waters, the donors, the protons' places, the shape and the conformation. The lowest forms were then relaxed in B3LYP-D4 by PySCF, in C-PCM water with SMD's radii, with def2-SVP on H to F, def2-TZVP on heavier atoms (less the main groups' f functions), and diffuse functions on N, chalcogens and halogens. They were ranked by their free energy in ωB97M-V, the main method, less 8 kJ/mol for each bound water, which is our estimate of its gain from outer waters. The lowest was given outer waters, as were any close second and any likely form with one or two more bound waters, which may last only among outer ones. The lowest of those was then taken, by that method and the potential's vibrations, or by DFT's own where those were in doubt. It's used in every method. The model with no outer waters uses the form from which that cluster was begun, which needn't be its own lowest. Except under its clusters, a species is described below as it is with no outer waters.", "outer_waters": "The learned potential searched about 250 arrangements of the outer waters on that form, and B3LYP-D4 relaxed the whole of the likeliest cluster in which the solute keeps its protons and ligands. Its vibrations are from one-sided differences of DFT's forces, less the potential's estimate of their anharmonic error. A solute X has the chemical potential of X(H₂O)₁₂, less that of (H₂O)₁₂ at a twelfth of the liquid's concentration. One minimum so stands for the liquid's many arrangements. Bound waters may come off as it relaxes, which leaves more than 12 outer ones, and those further ones are subtracted at water's own chemical potential. The solute's conformation isn't searched again among the waters, so it may keep an inner hydrogen bond that they would really open. A free ligand, or an ion with only water's ligands, usually has the mean of two or three independent searches. Any CCSD(T) value with outer waters is ωB97M-V's, plus what CCSD(T) changes in the reaction without them, in which each proton is for this counted as H₃O⁺ less H₂O. There is none if a species has another form among the waters.", "free_energies": "All methods share the terms for nuclear motion: a rigid rotor with B3LYP-D4's unscaled harmonic vibrations, from differences of its forces, with Grimme's free-rotor entropy for modes under about 100 cm⁻¹. Small imaginary wavenumbers, which waters' nearly free turns often give, count as real. The terms include the spin's multiplicity and the symmetry number, which for a complex and its clusters is that of its donors on the nearest ideal polyhedron, halved if it's chiral and its ligand isn't. A linear complex has the whole molecule's, if that is larger. Other forms, conformers and orbital degeneracy aren't counted. Solutes are at 1 mol/L, and water is the pure liquid.", "stand_ins": "So it searched again, with a closed-shell element standing in for the centre, for the forms and outer waters of [Ce(C₆H₆O₇)(H₂O)₆]⁺, and for the forms and outer waters of [Ce(C₆H₅O₇)(H₂O)₆]. DFT relaxed both results with the real element, and the second was taken if it was clearly lower or a new form.", "energies": "Final energies are single points by PySCF, in the def2-TZVPD basis with density fitting, in SMD's continuum of water at 25 °C, with SMD18's radii for Br and I and at least 2 Å for each metal. Elements past Kr have def2's scalar-relativistic core potentials, and there is no other relativity, no spin–orbit coupling and no counterpoise correction. The second continuum is C-PCM, with 1.2 times the van der Waals radii (1.32 Å for H, and at least 2.4 Å for metals) and no surface tensions. The values in a vacuum are on the same structures. There most ions with two or more negative charges don't bind their last electrons, which only the basis holds in. Ce has def2-TZVP, with no diffuse functions. Open shells are unrestricted. Several fillings of the centre's open shell were tried where its levels lie close. ", "water": "With outer waters, a water molecule's chemical potential is the step from (H₂O)₁₂ to (H₂O)₁₃, by the means of about 16 searches of each. Without them, it's that of one molecule in the continuum, at 55.34 mol/L.", "protons": "With outer waters, the proton's chemical potential is calculated, as the step from (H₂O)₁₂ to H⁺(H₂O)₁₂. Without them it isn't calculated: its hydration free energy is −1112.5 kJ/mol, which Tissandier and colleagues derived from measurements (as given by Kelly, Cramer and Truhlar, J. Phys. Chem. B 111, 408).", "properties": "Charges, spins and Wiberg's bond orders are of ωB97M-V's orbitals in SMD, in intrinsic atomic orbitals that are built on the free atoms' Hartree–Fock orbitals. The frontier levels are that calculation's too, where the lowest empty one is often a diffuse state, and the dipole is about the centre of mass.", "tests": "Of 464 species that were searched again with twice the starts, 13 came out over 14 kJ/mol lower with outer waters, which is 2.5 powers of ten in a constant, and 13 as much higher. The largest fall was 25 kJ/mol. Of 925 searches of outer waters on ions that had several, 1 ended over 25 kJ/mol above their middle one, or the lower of two. Such a stray is left out, but wouldn't be noticed in a complex with a ligand, which nearly always has only one. In 189 reactions with no outer waters, ωB97M-V/def2-QZVPPD was 2.9 kJ/mol from the main method on average (4.2% of their free energies' mean size). In 189 reactions with no outer waters, ωB97M-V by Psi4 was 0.9 kJ/mol from the main method on average (1.3% of their free energies' mean size).", "runs": "The runs below include those on rival forms, whose warnings needn't apply to the forms that are used."}, "results": [{"model": "with 12 outer waters", "equation": "[Ce(C₆H₆O₇)(H₂O)₆]⁺ ⇌ [Ce(C₆H₅O₇)(H₂O)₆] + H⁺", "known_error": "Against 183 pKa values of complexes and oxoacids that were measured, or follow from measured constants, ωB97M-V's values with 12 outer waters were 1.6 powers of ten off on average (26% of their mean size), with a mean error of −0.3. The other methods' average misses were: PBE0-D3(BJ) 2.2, r²SCAN-D4 2.6, CCSD(T) 2.1 (on 81). Between like-charged cases that differ only in the ion or the ligand, the 1548 changes were off by 55% of their measured mean size, and 90% of the 1221 of a power of ten or more had the right sign. Within one oxidation state, the 563 changes were off by 80% of their measured mean size, and 85% of the 362 of a power of ten or more had the right sign. The check of ωB97M-V, whose marks were 2 powers of ten, 50% and 85%, was missed. For the 50 with this case's charges, the mean error was −0.1, with a standard deviation of 2.5. For the 13 with this ligand, the mean error was −0.9, with a standard deviation of 1.4. Too few have this ion to give an error for those.", "scatter": "Independent searches of one solute's outer waters scatter by about 6 kJ/mol, which here is a standard deviation of about 1.4 in the value.", "pKa": {"ωB97M-V": 3.8, "PBE0-D3(BJ)": 1.2, "r²SCAN-D4": 1.2}, "agreement": "The 3 methods agree in sign, and span 2.6, or 68% of ωB97M-V's value. They share the structures and the model of the water, whose errors aren't in that spread."}, {"model": "with no outer waters", "equation": "[Ce(C₆H₆O₇)(H₂O)₆]⁺ ⇌ [Ce(C₆H₅O₇)(H₂O)₆] + H⁺", "known_error": "Against 184 pKa values of complexes and oxoacids that were measured, or follow from measured constants, ωB97M-V's values with no outer waters were 3.7 powers of ten off on average (61% of their mean size), with a mean error of −1.6. The other methods' average misses were: PBE0-D3(BJ) 3.7, r²SCAN-D4 3.6, LC-ωPBE-D3(BJ) 3.8, CCSD(T) 4.3 (on 98). Between like-charged cases that differ only in the ion or the ligand, the 1583 changes were off by 91% of their measured mean size, and 87% of the 1256 of a power of ten or more had the right sign. Within one oxidation state, the 564 changes were off by 118% of their measured mean size, and 85% of the 363 of a power of ten or more had the right sign. The check of ωB97M-V, whose marks were 2 powers of ten, 50% and 85%, was missed. For the 50 with this case's charges, the mean error was −2.6, with a standard deviation of 3.1. For the 13 with this ligand, the mean error was −1.4, with a standard deviation of 2.1. Too few have this ion to give an error for those.", "pKa": {"ωB97M-V": 3.3, "PBE0-D3(BJ)": 5.1, "r²SCAN-D4": 3.8, "LC-ωPBE-D3(BJ)": 5.7}, "agreement": "The 4 methods agree in sign, and span 2.4, or 73% of ωB97M-V's value. They share the structures and the model of the water, whose errors aren't in that spread.", "in_another_continuum": {"ωB97M-V in C-PCM": 3.0}}], "free_energy's_parts_kJ_per_mol": {"ωB97M-V energy in a vacuum": 1104.4, "ωB97M-V SMD solvation": 69.7, "the protons' cited hydration": -1112.5, "B3LYP-D4 nuclear motion, with spin and symmetry": -42.6, "total with no outer waters": 19.0, "ωB97M-V change to the model with outer waters": 2.5, "total with 12 outer waters": 21.5}, "species": [{"species": "[Ce(C₆H₆O₇)(H₂O)₆]⁺", "spin": "doublet", "spins_tried": ["doublet"], "ωB97M-V_⟨S²⟩": 0.75, "coordination_number": 9, "shape": "capped square antiprismatic", "bonds_to_the_centre": [{"donor": "carboxyl O (like atom 4) of C₆H₆O₇", "B3LYP-D4_lengths_Å": [2.415], "ωB97M-V_bond_orders": [0.46]}, {"donor": "carboxyl O (like atom 2) of C₆H₆O₇", "B3LYP-D4_lengths_Å": [2.438], "ωB97M-V_bond_orders": [0.43]}, {"donor": "alcohol OH of C₆H₆O₇", "B3LYP-D4_lengths_Å": [2.617], "ωB97M-V_bond_orders": [0.26]}, {"donor": "H₂O", "B3LYP-D4_lengths_Å": [2.609, 2.627, 2.635, 2.64, 2.668, 2.671], "ωB97M-V_bond_orders": [0.28, 0.28, 0.27, 0.26, 0.25, 0.25]}], "ωB97M-V_charges_e": {"Ce": 1.41, "C₆H₆O₇": -1.29, "H₂O, on average": 0.15}, "ωB97M-V_spin_on_the_centre": 1.01, "the_ligands'_movable_protons_are_on": {"alcohol O, bound to the centre": 1, "carboxyl O (like atom 4)": 1}, "most_positive_proton": {"on": "O", "ωB97M-V_charge_e": 0.434, "B3LYP-D4_bond_length_Å": 0.978}, "ωB97M-V_levels_eV": {"highest filled": -8.766, "lowest empty": 0.356}, "ωB97M-V_dipole_D": 23.26, "ωB97M-V_SMD_solvation_energy_kJ_per_mol": -525.5, "B3LYP-D4_zero_point_energy_kJ_per_mol": 712.7, "symmetry_number": 0.5, "searched": {"relaxations by the learned potential": 952, "constitutions ranked by DFT": 112, "forms that DFT began to relax": 33}, "other_forms": [{"form": "[Ce(C₆H₆O₇)(H₂O)₅]⁺", "spin": "doublet", "shape": "dodecahedral", "donors": {"alcohol OH of C₆H₆O₇": 1, "carboxyl O (like atom 4) of C₆H₆O₇": 1, "carboxyl O (like atom 2) of C₆H₆O₇": 1, "H₂O": 5}, "the_ligands'_movable_protons_are_on": {"alcohol O, bound to the centre": 1, "carboxyl O (like atom 4)": 1}, "free_energy_above_it_with_no_outer_waters_kJ_per_mol": {"ωB97M-V": 3.1, "PBE0-D3(BJ)": -7.8, "r²SCAN-D4": -0.9, "LC-ωPBE-D3(BJ)": -6.8}}, {"form": "[Ce(C₆H₆O₇)(H₂O)₅]⁺", "spin": "doublet", "shape": "square antiprismatic", "donors": {"alcohol OH of C₆H₆O₇": 1, "carboxyl O (like atom 4) of C₆H₆O₇": 1, "carboxyl O (like atom 2) of C₆H₆O₇": 1, "H₂O": 5}, "the_ligands'_movable_protons_are_on": {"alcohol O, bound to the centre": 1, "carboxyl O (like atom 4)": 1}, "free_energy_above_it_with_no_outer_waters_kJ_per_mol": {"ωB97M-V": 14.2, "PBE0-D3(BJ)": 5.1, "r²SCAN-D4": 12.9, "LC-ωPBE-D3(BJ)": 5.2}}], "B3LYP-D4_harmonic_wavenumbers_cm⁻¹": "68i 26 36 38 45 48 54 55 65 76 79 85 91 96 98 103 112 118 119 126 129 148 148 152 175 187 191 191 206 212 218 226 234 241 258 284 286 294 300 319 328 331 355 358 362 384 391 395 410 415 439 482 502 532 545 588 617 667 709 721 749 827 842 889 900 941 959 1078 1080 1164 1174 1210 1280 1283 1318 1378 1380 1404 1416 1421 1431 1557 1561 1569 1570 1576 1587 1596 1628 1721 3056 3059 3127 3157 3584 3680 3749 3752 3753 3756 3758 3760 3830 3830 3833 3834 3838 3839", "B3LYP-D4_atoms_Å": "Ce 0.000 0.000 0.000; O -2.402 0.827 -0.632; C -2.726 0.625 -2.014; C -4.254 0.555 -2.180; C -4.892 -0.547 -1.375; O -4.430 -0.979 -0.327; O -6.033 -0.989 -1.888; C -2.194 1.826 -2.806; C -0.698 2.145 -2.720; O 0.009 1.603 -1.806; O -0.245 2.964 -3.546; C -2.065 -0.694 -2.523; O -1.150 -1.192 -1.789; O -2.449 -1.164 -3.607; H -4.524 0.451 -3.238; H -4.694 1.501 -1.821; H -2.457 1.704 -3.866; H -2.724 2.727 -2.454; O 0.995 -0.385 2.448; O -1.707 -1.394 1.444; O -0.890 1.855 1.605; O 2.022 1.635 0.599; O 2.077 -0.582 -1.500; O 0.767 -2.512 0.269; H -2.995 0.246 -0.114; H -6.428 -1.661 -1.298; H 1.294 -1.296 2.598; H 1.803 0.153 2.472; H -2.002 -0.971 2.266; H -2.523 -1.651 0.985; H -0.808 1.658 2.551; H -1.826 2.066 1.463; H 2.700 1.666 -0.093; H 1.752 2.558 0.727; H 2.053 -1.466 -1.899; H 2.092 0.032 -2.252; H 0.085 -2.946 0.807; H 0.776 -3.003 -0.567", "its_clusters_with_outer_waters": [{"hydrogen_bonds_given_to_the_outer_waters": 10, "hydrogen_bonds_taken_from_them": 6, "ωB97M-V_charge_on_them_e": 0.37, "B3LYP-D4_bonds_to_the_centre_Å": {"carboxyl O (like atom 4) of C₆H₆O₇": [2.427], "carboxyl O (like atom 2) of C₆H₆O₇": [2.498], "alcohol OH of C₆H₆O₇": [2.688], "H₂O": [2.513, 2.582, 2.603, 2.637, 2.721, 2.73]}, "ωB97M-V_chemical_potential_less_that_with_no_outer_waters_kJ_per_mol": -16.5}], "the_first_cluster's_B3LYP-D4_atoms_Å": "Ce 0.000 0.000 0.000; O -2.570 0.681 -0.400; C -2.975 0.636 -1.771; C -4.507 0.567 -1.879; C -5.124 -0.606 -1.161; O -4.622 -1.104 -0.150; O -6.252 -1.028 -1.679; C -2.493 1.926 -2.465; C -0.982 2.110 -2.554; O -0.284 1.873 -1.517; O -0.487 2.508 -3.637; C -2.300 -0.594 -2.444; O -1.301 -1.088 -1.834; O -2.745 -1.014 -3.532; H -4.817 0.563 -2.931; H -4.930 1.476 -1.418; H -2.922 1.971 -3.473; H -2.894 2.777 -1.888; O 1.516 -0.416 2.221; O -1.420 -1.371 1.696; O -0.771 1.671 1.710; O 2.056 1.590 0.447; O 1.787 -0.445 -1.809; O 0.708 -2.635 -0.104; H -3.101 0.007 0.073; H -6.663 -1.776 -1.128; H 1.970 -1.297 2.206; H 2.172 0.232 1.900; H -0.881 -1.825 2.361; H -1.856 -2.085 1.167; H -0.599 1.543 2.665; H -1.387 2.437 1.591; H 2.675 1.812 -0.291; H 1.884 2.451 0.899; H 1.609 -1.286 -2.286; H 1.884 0.249 -2.501; H -0.032 -3.179 0.206; H 0.841 -2.887 -1.052; O 3.704 2.395 -1.587; H 4.518 1.876 -1.666; H 3.176 2.167 -2.389; O 2.652 -2.846 1.812; H 2.009 -2.933 1.069; H 2.433 -3.563 2.426; O -2.558 -3.064 -0.139; H -3.418 -2.602 -0.151; H -2.047 -2.591 -0.827; O -7.382 -2.975 -0.345; H -6.868 -3.212 0.444; H -8.255 -2.720 -0.004; O -1.024 -2.954 -4.452; H -1.676 -2.281 -4.124; H -1.509 -3.793 -4.457; O 2.055 1.620 -3.634; H 1.147 2.028 -3.685; H 2.344 1.474 -4.547; O -0.264 5.078 -0.022; H -0.248 6.044 0.050; H 0.460 4.763 0.574; O 1.122 -2.952 -2.774; H 0.338 -2.989 -3.385; H 1.780 -3.561 -3.138; O -2.357 3.797 1.159; H -1.658 4.350 0.724; H -2.641 4.312 1.929; O 1.658 4.035 1.636; H 2.491 4.529 1.667; H 1.379 3.921 2.584; O 0.240 0.953 4.194; H -0.230 0.418 4.851; H 0.752 0.324 3.628; O 0.841 3.638 4.192; H 1.524 3.846 4.847; H 0.674 2.671 4.290"}, {"species": "[Ce(C₆H₅O₇)(H₂O)₆]", "spin": "doublet", "spins_tried": ["doublet"], "ωB97M-V_⟨S²⟩": 0.75, "coordination_number": 9, "shape": "capped square antiprismatic", "bonds_to_the_centre": [{"donor": "carboxyl O (like atom 2) of C₆H₅O₇", "B3LYP-D4_lengths_Å": [2.436], "ωB97M-V_bond_orders": [0.43]}, {"donor": "alcohol OH of C₆H₅O₇", "B3LYP-D4_lengths_Å": [2.505], "ωB97M-V_bond_orders": [0.34]}, {"donor": "carboxyl O (like atom 4) of C₆H₅O₇", "B3LYP-D4_lengths_Å": [2.538], "ωB97M-V_bond_orders": [0.35]}, {"donor": "H₂O", "B3LYP-D4_lengths_Å": [2.612, 2.62, 2.63, 2.633, 2.646, 2.651], "ωB97M-V_bond_orders": [0.28, 0.28, 0.27, 0.27, 0.26, 0.27]}], "ωB97M-V_charges_e": {"Ce": 1.4, "C₆H₅O₇": -2.23, "H₂O, on average": 0.14}, "ωB97M-V_spin_on_the_centre": 1.01, "the_ligands'_movable_protons_are_on": {"alcohol O, bound to the centre": 1}, "most_positive_proton": {"on": "O", "ωB97M-V_charge_e": 0.428, "B3LYP-D4_bond_length_Å": 0.97}, "ωB97M-V_levels_eV": {"highest filled": -8.699, "lowest empty": 0.397}, "ωB97M-V_dipole_D": 34.54, "ωB97M-V_SMD_solvation_energy_kJ_per_mol": -455.9, "B3LYP-D4_zero_point_energy_kJ_per_mol": 683.4, "symmetry_number": 0.5, "searched": {"relaxations by the learned potential": 924, "constitutions ranked by DFT": 112, "forms that DFT began to relax": 37}, "other_forms": [{"form": "[Ce(C₆H₅O₇)(H₂O)₅]", "spin": "doublet", "shape": "dodecahedral", "donors": {"alcohol OH of C₆H₅O₇": 1, "carboxyl O (like atom 4) of C₆H₅O₇": 1, "carboxyl O (like atom 2) of C₆H₅O₇": 1, "H₂O": 5}, "the_ligands'_movable_protons_are_on": {"alcohol O, bound to the centre": 1}, "free_energy_above_it_with_no_outer_waters_kJ_per_mol": {"ωB97M-V": -3.1, "PBE0-D3(BJ)": -7.8, "r²SCAN-D4": -1.1, "LC-ωPBE-D3(BJ)": -10.1}}, {"form": "[Ce(C₆H₅O₇)(H₂O)₅]", "spin": "doublet", "shape": "dodecahedral", "donors": {"carboxyl O (like atom 4) of C₆H₅O₇": 2, "carboxyl O (like atom 2) of C₆H₅O₇": 1, "H₂O": 5}, "the_ligands'_movable_protons_are_on": {"alcohol O": 1}, "free_energy_above_it_with_no_outer_waters_kJ_per_mol": {"ωB97M-V": -2.2, "PBE0-D3(BJ)": -1.3, "r²SCAN-D4": 1.4, "LC-ωPBE-D3(BJ)": -2.5}}], "B3LYP-D4_harmonic_wavenumbers_cm⁻¹": "21 37 43 53 56 62 70 75 81 88 91 96 103 109 113 117 120 128 140 145 148 168 182 190 196 198 201 209 222 227 232 240 242 246 267 295 304 315 321 326 349 359 376 394 404 410 430 432 449 454 531 535 555 570 616 647 680 715 752 833 845 896 912 949 952 982 1073 1095 1166 1194 1272 1305 1318 1379 1384 1400 1420 1423 1499 1550 1565 1566 1574 1576 1587 1600 1617 1621 3002 3054 3058 3123 3154 3529 3688 3728 3754 3760 3760 3812 3817 3820 3833 3837 3839", "B3LYP-D4_atoms_Å": "Ce 0.000 0.000 0.000; O -0.205 2.057 -1.416; C -1.464 2.243 -2.077; C -2.368 3.060 -1.149; C -2.640 2.475 0.242; O -1.968 1.467 0.644; O -3.514 3.042 0.936; C -1.205 2.987 -3.402; C -0.156 2.308 -4.297; O 0.868 1.810 -3.704; O -0.320 2.303 -5.534; C -2.135 0.864 -2.367; O -1.609 -0.161 -1.821; O -3.147 0.844 -3.090; H -3.335 3.242 -1.639; H -1.902 4.047 -0.994; H -2.143 3.114 -3.954; H -0.819 3.991 -3.158; O 1.431 -0.504 -2.174; O 0.227 1.064 2.412; O 1.737 -1.393 1.366; O 2.206 1.428 0.111; O -0.165 -2.534 -0.642; O -1.825 -1.114 1.536; H 0.457 1.963 -2.169; H 1.146 -1.333 -2.588; H 1.259 0.192 -2.845; H -0.581 1.606 2.432; H 0.959 1.700 2.447; H 2.313 -1.993 0.867; H 2.329 -0.901 1.956; H 2.999 0.874 0.188; H 2.364 1.984 -0.669; H -0.436 -3.107 0.093; H -0.849 -2.657 -1.321; H -1.525 -1.427 2.404; H -2.334 -0.302 1.712", "forms_compared_with_outer_waters": {"about": "Each is from its own search, and as DFT left it. Their free energies are by ωB97M-V and the learned potential's vibrations, and are unsure by about 10 kJ/mol. ", "forms": [{"form": "[Ce(C₆H₅O₇)(H₂O)₆]", "spin": "doublet", "shape": "tricapped trigonal prismatic", "donors": {"alcohol OH of C₆H₅O₇": 1, "carboxyl O (like atom 4) of C₆H₅O₇": 1, "carboxyl O (like atom 2) of C₆H₅O₇": 1, "H₂O": 6}, "the_ligands'_movable_protons_are_on": {"alcohol O, bound to the centre": 1}, "free_energy_kJ_per_mol": 0}, {"form": "[Ce(C₆H₅O₇)(H₂O)₅]", "spin": "doublet", "shape": "dodecahedral", "donors": {"alcohol OH of C₆H₅O₇": 1, "carboxyl O (like atom 4) of C₆H₅O₇": 1, "carboxyl O (like atom 2) of C₆H₅O₇": 1, "H₂O": 5}, "the_ligands'_movable_protons_are_on": {"alcohol O, bound to the centre": 1}, "free_energy_kJ_per_mol": 10}]}, "its_clusters_with_outer_waters": [{"hydrogen_bonds_given_to_the_outer_waters": 9, "hydrogen_bonds_taken_from_them": 9, "ωB97M-V_charge_on_them_e": 0.02, "B3LYP-D4_bonds_to_the_centre_Å": {"carboxyl O (like atom 2) of C₆H₅O₇": [2.469], "carboxyl O (like atom 4) of C₆H₅O₇": [2.504], "alcohol OH of C₆H₅O₇": [2.56], "H₂O": [2.581, 2.616, 2.638, 2.649, 2.7, 2.7]}, "ωB97M-V_chemical_potential_less_that_with_no_outer_waters_kJ_per_mol": -21.1}], "the_first_cluster's_B3LYP-D4_atoms_Å": "Ce 0.000 0.000 0.000; O -0.344 2.095 -1.430; C -1.638 2.257 -2.029; C -2.571 2.921 -1.001; C -2.764 2.146 0.302; O -1.750 1.586 0.829; O -3.905 2.115 0.825; C -1.490 3.125 -3.286; C -0.506 2.563 -4.315; O 0.487 1.886 -3.875; O -0.693 2.815 -5.527; C -2.217 0.854 -2.370; O -1.879 -0.094 -1.599; O -2.999 0.740 -3.340; H -3.549 3.110 -1.463; H -2.133 3.897 -0.732; H -2.465 3.288 -3.759; H -1.102 4.111 -2.977; O 0.996 -0.555 -2.448; O 0.446 1.304 2.322; O 1.715 -1.411 1.423; O 2.240 1.296 -0.379; O -0.358 -2.543 -0.652; O -1.517 -1.285 1.646; H 0.266 2.003 -2.207; H 0.451 -1.264 -2.863; H 0.886 0.222 -3.032; H -0.413 1.756 2.227; H 1.122 2.014 2.183; H 1.917 -2.251 0.938; H 1.287 -1.687 2.268; H 3.004 0.762 -0.054; H 2.497 1.614 -1.282; H -1.119 -2.845 -0.133; H -0.590 -2.667 -1.607; H -1.006 -1.648 2.405; H -2.291 -0.807 2.027; O -3.696 0.110 2.658; H -4.546 -0.353 2.701; H -3.829 0.869 2.025; O 4.112 -0.380 0.661; H 4.800 -0.077 1.272; H 3.389 -0.763 1.209; O -2.985 -1.768 -4.350; H -3.724 -2.278 -3.985; H -3.073 -0.862 -3.950; O 0.227 -2.057 3.631; H 0.274 -2.846 4.191; H 0.181 -1.267 4.237; O 3.478 -1.674 -1.832; H 2.655 -1.196 -2.084; H 3.835 -1.179 -1.070; O -0.626 -2.587 -3.332; H -1.501 -2.329 -3.734; H -0.288 -3.327 -3.858; O 2.184 -3.562 -0.226; H 1.245 -3.397 -0.462; H 2.690 -2.997 -0.856; O -2.619 0.881 5.072; H -3.051 0.601 4.228; H -3.103 0.414 5.770; O 2.999 2.250 -2.825; H 3.620 1.640 -3.251; H 2.177 2.190 -3.360; O 0.081 0.301 4.888; H -0.881 0.491 5.008; H 0.300 0.731 4.029; O 2.236 3.211 1.565; H 3.104 3.214 1.994; H 2.339 2.625 0.774; O 1.203 1.844 -7.245; H 1.831 1.339 -6.708; H 0.536 2.180 -6.592"}], "run_times": ["a search by a learned potential (OrbMol-v2, with a cheap continuum), with single points by B3LYP-D4 in C-PCM water in PySCF, 2 runs (40 to 41 atoms): 2,407 to 3,749 s each on 16 vCPUs (AMD EPYC, Intel Xeon).", "relaxation of the likeliest forms by B3LYP-D4 in C-PCM water, in PySCF, 8 runs (37 to 44 atoms): 2,599 to 6,432 s each on 32 vCPUs (AMD EPYC, Intel Xeon).", "a search by a learned potential (OrbMol-v2, with a cheap continuum), with single points and forces by B3LYP-D4 in C-PCM water in PySCF, 3 runs (40 to 43 atoms): 3,792 to 4,423 s each on 16 vCPUs (AMD EPYC).", "a search by a learned potential, with no result as it passed its time limit, 2 runs: 5,404 s each on 16 vCPUs (AMD EPYC, Intel Xeon).", "a search by a learned potential (OrbMol-v2, with a cheap continuum), with single points and forces by B3LYP-D4 in C-PCM water in PySCF (44 atoms): 3,922 s on 32 vCPUs (AMD EPYC).", "a search by a learned potential (OrbMol-v2, with a cheap continuum and a closed-shell stand-in for the centre), with single points and forces by B3LYP-D4 in C-PCM water in PySCF (44 atoms): 4,139 s on 32 vCPUs (AMD EPYC).", "a search by a learned potential (OrbMol-v2, with a cheap continuum), with single points by B3LYP-D4 in C-PCM water in PySCF (3 atoms): 18 s on 8 vCPUs (AMD EPYC).", "relaxation of the likeliest forms by B3LYP-D4 in C-PCM water, in PySCF (3 atoms): 17 s on 4 vCPUs (AMD EPYC).", "vibrations by B3LYP-D4 in C-PCM water, in PySCF (3 atoms): 5 s on 4 vCPUs (AMD EPYC).", "def2-TZVPD single points in PySCF, in four functionals in SMD water, and in ωB97M-V also in C-PCM and a vacuum (3 atoms): 11 s on 4 vCPUs (AMD EPYC).", "def2-TZVPD single points in PySCF, in four functionals in SMD water, and in ωB97M-V also in C-PCM and a vacuum, 28 runs (31 to 44 atoms): 1,103 to 3,774 s each on 16 vCPUs (AMD EPYC, Intel Xeon).", "def2-TZVPD single points in PySCF, in four functionals in SMD water, and in ωB97M-V also in C-PCM and a vacuum, 2 runs (28 to 29 atoms): 2,078 to 2,263 s each on 8 vCPUs (AMD EPYC, Intel Xeon).", "vibrations by B3LYP-D4 in C-PCM water, in PySCF, 14 runs (34 to 38 atoms): 1,054 to 1,952 s each on 32 vCPUs (AMD EPYC, Intel Xeon).", "a search of outer waters by a learned potential (OrbMol-v2, with a cheap continuum), 3 runs (70 to 74 atoms): 1,568 to 2,348 s each on 32 vCPUs (AMD EPYC).", "relaxation with outer waters by B3LYP-D4 in C-PCM water, in PySCF, 6 runs (70 to 74 atoms): 2,391 to 4,868 s each on 32 vCPUs (AMD EPYC).", "a search of outer waters by a learned potential (OrbMol-v2, with a cheap continuum), with a closed-shell stand-in for the centre, 3 runs (70 to 74 atoms): 1,754 to 3,160 s each on 32 vCPUs (AMD EPYC, Intel Xeon).", "vibrations with outer waters by B3LYP-D4 in C-PCM water, in PySCF, 11 runs (74 atoms): 4,407 to 7,796 s each on 32 vCPUs (AMD EPYC, Intel Xeon).", "def2-TZVPD single points in PySCF, in three functionals in SMD water, 3 runs (70 to 74 atoms): 2,014 to 2,415 s each on 60 vCPUs (AMD EPYC, Intel Xeon).", "relaxation of the likeliest forms by B3LYP-D4 in C-PCM water, in PySCF (31 atoms): 4,278 s on 16 vCPUs (AMD EPYC).", "a search by a learned potential (OrbMol-v2, with a cheap continuum and a closed-shell stand-in for the centre), with single points by B3LYP-D4 in C-PCM water in PySCF (40 atoms): 4,187 s on 16 vCPUs (AMD EPYC).", "a search by a learned potential (OrbMol-v2, with a cheap continuum and a closed-shell stand-in for the centre), with single points and forces by B3LYP-D4 in C-PCM water in PySCF (40 atoms): 3,824 s on 16 vCPUs (Intel Xeon).", "vibrations with outer waters in PySCF, with no result as it ran out of memory, 11 runs: 457 to 984 s each on 32 vCPUs (AMD EPYC, Intel Xeon).", "vibrations with outer waters by B3LYP-D4 in C-PCM water, in PySCF, 11 runs (73 atoms): 2,900 to 5,326 s each on 60 vCPUs (AMD EPYC, Intel Xeon)."]}